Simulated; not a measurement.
{"formula": "BaCd2As2", "space_group": "P-3m1", "property": "refractive index and optical absorption", "method": {"name": "r²SCAN+rVV10 by independent particles, moved to HSE06's gap, without excitons, local fields, phonons or spin–orbit coupling", "program": "dft", "known_error": "In our tests on 54 crystals with direct gaps over 1.2 eV, it missed the refractive index measured below the gap by 3% on average, while Abbe numbers were about a quarter too high, and absorption near the edge was often only half the measured."}, "caution": "Some of these results are doubtful; see the notes after them.", "structure": {"cell": {"a": 4.521, "c": 7.688}, "sites": [["Ba", "1a", 0, 0, 0], ["Cd", "2d", "1/3", "2/3", 0.3708], ["As", "2d", "1/3", "2/3", 0.7367]], "relaxed_in": "r²SCAN+rVV10", "starting_structure": "a calculated one from the Materials Project"}, "values": {"refractive_index_at_long_wavelengths": 3.37, "electronic_permittivity": 11.3, "refractive_index_at_589_nm": 4.0, "refractive_index_at_589_nm_by_polarisation": {"across c": 4.04, "along c": 3.93}, "birefringence_at_long_wavelengths": 0.142, "birefringence_at_589_nm": 0.108, "abbe_number": null, "onset_of_direct_absorption_at_1_per_μm_eV": 1.04, "onset_above_band_gap_eV": 0.05, "onset_of_direct_absorption_at_10_per_μm_eV": 1.95, "direct_absorption_at_589_nm_per_μm": 12, "efficiency_of_an_ideal_solar_cell_0.5_μm_thick_by_direct_absorption_percent": 29.3}, "ground_state": {"method": "r²SCAN+rVV10", "program": "dft", "energy_above_hull_meV_per_atom": 0, "magnetic_order": "none"}, "notes_on_the_results": {"notes": ["Every transition is moved up by 0.24 eV, which makes the least direct gap 0.98 eV, as in HSE06. That is also its band gap.", "The transition across r²SCAN+rVV10's least direct gap, at Γ, is allowed: its Kane energy 2|p|²/m is 6.94 eV, as a mean over polarisations (10 across c and 0.00 along c). That is summed over the 2 transitions within about 0.03 eV of the lowest. Another strong transition lies only 0.14 eV higher, and isn't counted.", "Some polarisation reaches 1 per μm at 1.01 eV, and at 1.17 eV all of them do, a spread of 0.15 eV. By axis, it is first reached at 1.01 eV across c and 1.17 eV along c.", "Up to 8 eV, the mean ε₂, smoothed, has peaks of 14 at 2.7 eV and 15 at 3.6 eV.", "Light of 589 nm lies above the direct gap, so the index there is the real part of a complex one, which we haven't tested and which can change fast with the wavelength. The mean index rises by 0.4936 from 656 to 486 nm, for an Abbe number of 6.1, which doesn't count, since the crystal absorbs at or near those wavelengths.", "Sunlight (AM1.5G) offers 49.2 mA/cm² above the band gap of 0.98 eV, of which a film 500 nm thick on a mirror, with no reflection at its front, absorbs 46.0. With only the radiative loss of a perfect absorber with that gap, a film's efficiency would be 29.3%.", "Spin–orbit coupling, which is left out, narrows the band gap by 0.09 eV, and may move the onsets by as much.", "The onsets share the error of HSE06's gap. In our tests on 27 semiconductors to which it gave under 1 eV, HSE06 missed the measured gap by 0.2 eV on average.", "The remaining notes are on the crystal's structure and ground state.", "Learned potentials relaxed some other structures of this formula and put them higher, and DFT didn't calculate them, so one may still be lower.", "At its size, the gap in r²SCAN+rVV10 is typically 20 to 40% too narrow, by our tests, and can be under half the real one."]}, "run_times": {"this_property": ["HSE06 single point with band energies (5 atoms, 144 k-points, bands at 2 k-points): 22 s on 16 vCPUs (AMD EPYC).", "r²SCAN+rVV10 single point with independent-particle optics, 2 runs (5 atoms, 288 k-points): 14 s (1 k-point for the optics, 14 empty bands) and 1.9 min (30 empty bands) on 4 vCPUs (AMD EPYC).", "Together these used 15 vCPU-minutes."]}}